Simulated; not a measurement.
{"formula": "BaNbS3", "space_group": "P6_3/mmc", "property": "surface energy and work function", "of": {"face": "(1 0 -1 0)", "termination": "BaS, with 2 S at 1.00 Å beneath it as cut"}, "method": {"name": "r²SCAN on a slab", "program": "dft", "known_error": "In our r²SCAN tests, work functions were 0.2 eV too low on average and up to 0.7 (37 faces of 16 crystals), and five elements' mean surface energies within 21% of measurement; compounds' are untested."}, "notes": ["The surface stress is rough: in our test on one face of a metal, it went from 0.8 to 1.9 N/m with the mesh and the thickness.", "The cut breaks 20.2 Ba–S (3.46 Å) bonds per nm², for the two new faces together.", "The slab is bare and stoichiometric. A learned potential (PET-OMat) chose its cut and starting positions, from which r²SCAN relaxed it. A reconstruction may have been missed, and no other thickness was tried."], "caution": "Some of these results are doubtful; see the notes after them.", "values": {"surface_energy_J_per_m2": 0.28, "work_function_eV": 3.35, "tensile_surface_stress_averaged_over_directions_N_per_m": -0.3, "outer_atoms_move_out_from_slab_middle_A": {"Ba": -0.49, "S": 0.01}}, "structure": {"cell": {"a": 6.924, "c": 5.714}, "sites": [["Ba", "2c", "1/3", "2/3", 0.25], ["Nb", "2a", 0, 0, 0], ["S", "6h", 0.8297, 0.6594, 0.25]], "relaxed_in": "r²SCAN", "starting_structure": "a calculated one from the Materials Project", "slab": {"atoms": 30, "thickness_A": 18.0, "surface_cell": {"a": 5.71, "b": 6.92, "gamma": 90.0}}}, "ground_state": {"method": "r²SCAN", "program": "dft", "energy_above_hull_meV_per_atom": 18, "magnetic_order": "none"}, "notes_on_the_results": {"notes": ["The atoms of so soft a crystal can stay where the learned potential left them, with forces under the limit, so the outer atoms' moves are unsure."]}, "run_times": {"this_property": ["The learned potential PET-OMat, first guess at the structure, which DFT may not use (10 atoms): 7 s on 4 vCPUs (Intel Xeon).", "The learned potential PET-OMat, screening and relaxations of candidate slabs, 3 runs (at most 112 atoms): from 84 s (1 face) to 6.3 min (12 faces) on 16 vCPUs (AMD EPYC), summing to 9.9 min.", "r²SCAN relaxation in a fixed cell (30 atoms, 42 k-points, cell with vacuum, 5 steps): 59 s on 16 vCPUs (Intel Xeon).", "r²SCAN single point, 3 runs: from 38 s (10 atoms, 880 k-points) to 97 s (30 atoms, 80 k-points, cell with vacuum) on 4 vCPUs, summing to 2.9 min.", "r²SCAN relaxation in a fixed cell, 2 runs (30 atoms, cell with vacuum): 40 s (28 k-points, 5 steps) and 2.0 min (30 k-points, 7 steps) on 16 vCPUs (Intel Xeon).", "r²SCAN single point, 2 runs (30 atoms, cell with vacuum): 39 s (50 k-points) and 94 s (56 k-points) on 16 vCPUs (Intel Xeon).", "r²SCAN single point (10 atoms, 896 k-points): 2.3 min on 4 vCPUs (Intel Xeon).", "Together these used 4.6 vCPU-hours.", "These runs were for 3 cuts of its faces together."]}}